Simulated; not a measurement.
{"property": "adsorption energy", "adsorbate": "HfCp(NMe2)3", "adsorbate_name": "(cyclopentadienyl)tris(dimethylamido)hafnium", "adsorbate_formula": "C11H23HfN3", "surface": "bare hexagonal La₂O₃(0001)", "series": ["Adsorption of compounds of Hf on bare hexagonal La₂O₃(0001), changing the ligands", "Adsorption of HfCp(NMe2)3 on bare oxides, changing the oxide"], "definition": "The energy of the slab with one adsorbate, less those of the relaxed clean slab and the free adsorbate, so that a negative one means binding. It has no zero-point, thermal or spin–orbit term.", "method": "Plane-wave PAW DFT, with a dipole correction and Gaussian smearing of 0.01 eV, extrapolated to none. r²SCAN+rVV10 relaxed the slabs at a cutoff of 570 eV with the Γ point. rev-vdW-DF2, RPBE-D3, HSE06-D3 and ωB97M-V are self-consistent single points on those structures, at 510 eV (570 for ωB97M-V). D3 is the dftd3 library's, with zero damping for RPBE and Becke–Johnson damping for HSE06. The free adsorbate is in a box, at Γ, relaxed from a conformer that the learned potential OrbMol chose. The DFT code's cutoffs are the middle of a smooth edge, and its single points have its search for lower electronic states. The slab's runs have no spin, and that with the adsorbate was tested for a magnetic state.", "slab": "The slab was cut from the bulk crystal, with 2 layers of five planes, of which the lowest is held. Its back is bare and relaxed. Its cell has 54 O and 36 La, and one adsorbate on one side, which is 0.83 per nm².", "search": "The learned potential PET-MAD with D3 and another learned potential proposed poses from 240 starts and 48 further moves. DFT took a few steps in 10 trials, and went on to relax 2. The search was for the whole molecule, and didn't look for its reactions, whose products may lie much lower. A further search with PET-MAD, from 80 more starts, let the molecule's ligands slip on its metal, and DFT's trials include its best whole poses. Starts were put in contact, so a barrier may lie between the gas and a structure here.", "known_errors": "Against 25 measured energies of small molecules on bare MgO, TiO₂ and ZnO, r²SCAN+rVV10 passed our check. It missed them by 0.12 eV on average (20% of their mean), always binding too strongly, and changes between like cases by 0.08 eV (23%). The other methods' errors in the energies were 9% in rev-vdW-DF2, 17% in RPBE-D3, 24% in HSE06-D3 and 19% in ωB97M-V. None of those adsorbates had Hf, so this case counts as unchecked. In 76 adsorptions of molecules on silicon and, less often, its oxide and nitride, mostly weak ones, the mean differences from our values corrected to CCSD(T) were 8% (0.05 eV) for r²SCAN+rVV10, 10% for rev-vdW-DF2, 12% for ωB97M-V, 15% for RPBE-D3 and 17% for HSE06-D3. In 70 random cases, two searches that were at least as thorough as this one differed by over 0.05 eV in five (by up to 1.2 eV, or about 50%), and in a sixth only one of them found a minimum with the molecule whole. So a lower structure is missed in a few per cent or more. In 25 cases, 1.3 to 2 times the area moved the energy by 0.02 eV on average (1%), and 0.19 at most. In 27 cases on nine crystalline faces, a slab half as thick again moved it by 0.01 eV on average (1%) and 0.08 at most, but on rutile TiO₂(110) the thickness moved it by up to 0.3 eV (12%).", "adsorption_energy_eV": {"r²SCAN+rVV10": -2.21, "rev-vdW-DF2": -1.71, "RPBE-D3": -1.59, "HSE06-D3": -2.71, "ωB97M-V": -2.33}, "agreement": "The 5 functionals agree on the sign. They span 1.12 eV, or 51% of r²SCAN+rVV10's value.", "log10_of_the_desorption_rate_per_s": {"about": "Only an estimate, which takes the binding energy for the barrier. Its prefactor of 1e16 per second is assumed, and could be off by two or three powers of ten. Each 0.1 eV of error in the energy is about another, and r²SCAN+rVV10 mostly binds too strongly, so the true rate is probably higher, and may lie outside the range. A reaction may come first.", "150 °C": {"r²SCAN+rVV10": -10, "range_over_the_functionals": [-16, -3]}, "300 °C": {"r²SCAN+rVV10": -3, "range_over_the_functionals": [-8, 2]}}, "in_r²SCAN+rVV10": {"geometry": {"about": "A bond here is a distance within 0.4 Å of the sum of two covalent radii, or 0.3 Å with H.", "binding": "Its Hf is bonded to 1 O of the surface; 3 of its N are each bonded to 1 La of the surface.", "bonds_to_the_surface": {"adsorbate Hf (which had bonds to 5 C and 3 N) to surface O (which had bonds to 3 La)": {"ang": [2.06], "bond_index_ICOBI": [0.75]}, "adsorbate N (which had bonds to 2 C and 1 Hf) to surface La (which had bonds to 6 O)": {"ang": [2.72, 2.75, 2.77], "bond_index_ICOBI": [0.3, 0.29, 0.28]}}, "height_of_its_lowest_N_over_the_outermost_O_ang": 2.12, "its_most_changed_bonds_free_and_adsorbed_ang": {"Hf–N": [[2.042, 2.183], [2.036, 2.176], [2.047, 2.174]], "Hf–C": [[2.512, 2.631], [2.559, 2.673], [2.535, 2.648], [2.537, 2.636]], "C–N": [[1.445, 1.461], [1.447, 1.459], [1.445, 1.452], [1.447, 1.452]]}, "largest_move_in_the_slab_but_for_H_ang": {"O": 0.49}, "shortest_distance_to_its_periodic_images_ang": 4.57}, "parts_of_the_energy_eV": {"straining_the_slab": 0.62, "straining_the_adsorbate": 1.85, "between_its_periodic_images_without_the_slab": -0.02, "joining_the_two_in_those_shapes": -4.66}, "rVV10's_term_within_the_whole_eV": -1.07, "bader_charges_e": {"net_on_the_adsorbate's_atoms": -0.1, "at_its_closest_bonds_before_and_after": {"adsorbate Hf (which had bonds to 5 C and 3 N)": [2.35, 2.43], "surface O (which had bonds to 3 La)": [-1.38, -1.36], "adsorbate N (which had bonds to 2 C and 1 Hf)": [-1.25, -1.24], "surface La (which had bonds to 6 O)": [2.09, 2.08]}}, "dipole_of_the_free_adsorbate_debye": 0.21, "shift_of_the_vacuum_level_on_adsorption_eV": -0.09, "other_relaxed_structures": [{"binding": "Its Hf is bonded to 1 O of the surface; 2 of its N are each bonded to 1 La of the surface; 1 of its C is bonded to 1 La of the surface.", "closest_bonds": ["adsorbate Hf (which had bonds to 5 C and 3 N) to surface O (which had bonds to 3 La), 2.14 Å", "adsorbate N (which had bonds to 2 C and 1 Hf) to surface La (which had bonds to 6 O), 2.78 Å"], "energy_from_the_same_zero_eV": -1.73}], "structure": {"about": "In Å, from the slab's nearest atom, with z along the outward normal.", "cell_ang": [[11.786, 0.0, 0.0], [-5.893, 10.207, 0.0], [0.0, 0.0, 34.0]], "adsorbate": ["Hf -0.01 0.06 2.06", "C 0.77 1.07 4.37", "C -0.63 1.24 4.38", "C -1.24 -0.03 4.41", "C -0.20 -1.00 4.47", "C 1.03 -0.32 4.46", "H 1.50 1.86 4.37", "H -1.15 2.18 4.37", "H -2.30 -0.22 4.44", "H -0.34 -2.06 4.57", "H 2.00 -0.78 4.52", "C -2.14 2.05 1.76", "N -0.69 2.08 1.62", "C -0.18 3.35 2.11", "H -2.49 2.10 2.80", "H -2.59 2.91 1.24", "H -2.57 1.14 1.32", "H 0.91 3.37 2.10", "H -0.52 4.18 1.46", "H -0.53 3.61 3.12", "C -0.64 -2.78 1.80", "N -1.43 -1.55 1.71", "C -2.73 -1.79 2.31", "H 0.32 -2.69 1.27", "H -0.42 -3.08 2.83", "H -1.19 -3.61 1.33", "H -2.66 -2.16 3.35", "H -3.33 -0.88 2.31", "H -3.29 -2.55 1.74", "C 2.87 -1.58 2.20", "N 2.08 -0.46 1.73", "C 2.84 0.77 1.93", "H 3.30 -1.41 3.20", "H 2.28 -2.50 2.23", "H 3.72 -1.77 1.53", "H 3.08 0.94 2.99", "H 2.29 1.65 1.57", "H 3.79 0.73 1.38"], "nearest_atoms_of_the_slab": ["O 0.00 0.00 0.00", "O 4.00 -0.02 -0.79", "O -2.01 -3.49 -0.82", "O -2.02 3.45 -0.94", "O 1.97 -3.43 -0.40", "O -3.94 -0.03 -0.38", "O 1.97 3.37 -0.39", "La -0.02 2.25 -1.01", "La -1.96 -1.17 -0.96", "La 1.98 -1.13 -0.96", "La -4.01 2.20 -1.11", "La 0.06 -4.59 -1.09", "La 3.93 2.31 -1.09", "O -0.01 6.78 -0.35", "La -1.97 5.76 -1.11", "La 5.97 -1.20 -1.09", "La -4.01 -4.61 -1.09", "O -5.89 3.38 -0.37", "O 0.09 -2.11 -2.46", "O -1.87 0.91 -2.47"]}}, "orbital_levels_from_the_vacuum_eV": {"about": "A thin slab's edges differ from a thick crystal's, and may be those of either face. An empty level within 1.2 eV of the vacuum is left out.", "r²SCAN+rVV10": {"clean_slab_over_the_whole_zone": {"highest_filled": -5.74, "lowest_empty": -1.34}, "free_adsorbate": {"highest_filled": -4.55}, "clean_slab_on_the_mesh": {"highest_filled": -5.81, "lowest_empty": -1.34}, "with_the_adsorbate_on_the_mesh": {"highest_filled": -5.21, "lowest_empty": -1.28, "shares_of_those_on_the_adsorbate": [0.89, 0.05]}}, "HSE06": {"clean_slab_over_the_whole_zone": {"highest_filled": -6.36}, "free_adsorbate": {"highest_filled": -5.15}, "clean_slab_on_the_mesh": {"highest_filled": -6.44}, "with_the_adsorbate_on_the_mesh": {"highest_filled": -5.73, "shares_of_those_on_the_adsorbate": [0.92]}}}, "runs_below": "They are those on the slab with its adsorbate, and any that ran out of memory. The references' had like inputs, and are left out with their warnings. The first steps were stopped after six on purpose, which the DFT code can call a failure.", "run_times": ["run in the DFT code that needed more memory, 4 runs: 83 to 1,191 s each on 8 vCPUs (AMD EPYC, Intel Xeon).", "relaxations with a learned potential, and not DFT (128 atoms): 38 s on one shared H100.", "search for poses with the learned potential PET-MAD-S 1.6.0 and D3, 2 runs (128 atoms): 1,510 to 3,007 s each on 16 vCPUs (AMD EPYC, Intel Xeon).", "r²SCAN+rVV10 first steps from several poses in the DFT code, 3 runs (128 atoms): 400 to 921 s each on 8 vCPUs (AMD EPYC, Intel Xeon).", "r²SCAN+rVV10 relaxation, 2 runs (128 atoms): 366 to 721 s each on 8 vCPUs (AMD EPYC, Intel Xeon).", "r²SCAN+rVV10 single point, 2 runs (128 atoms): 169 to 848 s each on 16 vCPUs (AMD EPYC, Intel Xeon).", "rev-vdW-DF2 and RPBE single points (128 atoms): 130 s on 8 vCPUs (Intel Xeon).", "HSE06 single point (128 atoms): 1,567 s on 8 vCPUs (Intel Xeon).", "ωB97M-V single point (128 atoms): 726 s on 16 vCPUs (AMD EPYC)."]}